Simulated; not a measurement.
{"formula": "SrCeNi2Ge4", "space_group": "Amm2", "property": "Bader charges", "method": {"name": "r²SCAN, with Bader's analysis of the density", "program": "our DFT code", "known_error": "In our tests on over 100 crystals, our DFT code's and VASP's mean charges of an element differed by 0.01 e in the median, and by about 0.3 e at most, in perchlorates, where our DFT code's match a calculation with all the electrons."}, "notes": ["Sites are numbered by element in the order of the structure's list, and are given only where an element's atoms differ by 0.05 e or more.", "A Bader charge is not an oxidation state: in a salt it's usually smaller, and in an alloy it also counts how the atoms share the space.", "Our own script averages the atoms' charges, and gives any maximum of the density on a bond between two like atoms of a non-metal or metalloid to those atoms.", "Electrons between the atoms, as in an electride, count as an atom's unless the density has a maximum there.", "The remaining notes are on the crystal's structure and ground state.", "r²SCAN leaves the 4f electron of trivalent Ce at the Fermi level, which can make an insulator a metal. A partly filled 4f shell has several states in r²SCAN, and a calculation can end in one that is up to 0.1 eV per atom above the lowest.", "r²SCAN can give a metal moments that are too large, or that the real one lacks, and can choose the wrong order."], "structure": {"cell": {"a": 4.192, "b": 4.31, "c": 16.966}, "sites": [["Sr", "2a", 0, 0, 0], ["Ce", "2b", 0.5, 0, 0.2181], ["Ni", "2a", 0, 0, 0.787], ["Ni", "2b", 0.5, 0, 0.4229], ["Ge", "2a", 0, 0, 0.3559], ["Ge", "2a", 0, 0, 0.6509], ["Ge", "2b", 0.5, 0, 0.565], ["Ge", "2b", 0.5, 0, 0.8555]], "relaxed_in": "r²SCAN", "starting_structure": "a calculated one from the Open Quantum Materials Database"}, "values": {"mean_charges_e": {"Sr": 1.35, "Ce": 1.51, "Ni": -0.45, "Ge": -0.49}, "charges_of_unlike_sites_e": {"Ni1": -0.48, "Ni2": -0.42, "Ge1": -0.25, "Ge2": -0.7, "Ge3": -0.74, "Ge4": -0.26}, "mean_basin_volumes_Å3": {"Sr": 17.7, "Ce": 21.0, "Ni": 14.9, "Ge": 21.2}}, "ground_state": {"method": "r²SCAN", "program": "our DFT code", "energy_above_hull_meV_per_atom": 1, "magnetic_order": "antiferromagnetic"}, "run_times": {"this_property": ["Our DFT code, r²SCAN single point with Bader charges (16 atoms, 288 k-points, spin-polarised): 2.4 min on 16 vCPUs (AMD EPYC)."]}}